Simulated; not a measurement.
{"material": "amorphous Si₈₅B₁₅ oxynitride with 6% N", "family": "silicate glasses and oxynitrides", "design": {"base": "Si", "second": "B", "second_percent": 15, "third": null, "third_percent": 0, "fourth": null, "fourth_percent": 0, "nitrogen": 6}, "nominal_atomic_percent": {"B": 5.23, "N": 3.91, "O": 61.24, "Si": 29.63}, "method": "One cell of this glass, which learned potentials quenched from the melt and DFT then relaxed. One cell's values scatter about the glass's. Springs kept the hot anions from pairing. So fast a quench leaves more disorder than a real glass has, and the composition may really crystallise or unmix. VASP then calculated the cells in r²SCAN+rVV10 at one k-point, without spin. A cell counts as relaxed if no force is over 0.15 eV/Å. A learned potential proposes how the ions follow a strain or a field, and directions in which it slides are pinned. That can leave one cell's modulus a fifth too high. The moduli are Voigt's averages, an upper bound. Neighbours are counted within 1.32 times the cation's usual distance to its three nearest anions, and their means are over the cations. The mean bond length averages each kind of bond's median. The formation energy is from the elements' crystals and molecules, whose runs had their own cutoff and k-meshes, with no correction. The electrons' responses are plain r²SCAN's. The spectrum is of independent electrons on a finer mesh, with the empty bands raised by HSE06's shift. Tauc's line is fitted where α is 30,000 to 200,000 per cm, and no gap is given where it ends well below the cells' lowest transitions. The index is at 633 nm, from ε∞ in a finite field, with that spectrum's dispersion.", "check_against_measurements": {"summary": "Against measurements on dense films and bulk glasses of oxides and oxynitrides, this method's mean error, and its root-mean-square error in a change, were: density 1% low and 5% (45 cases); Young's modulus 18% low and 21% (29 cases); index 1% high and 3% (34 cases); dielectric constant κ 3% low and 37% (76 cases); Tauc gap 13% low and 23% (31 cases, and 1 with no value). Over amorphous materials of all sorts, they were 1% high and 2% for 50 bond lengths, and 1% high and 13% for 53 coordination numbers. No formation energy or thermal conductivity was compared.", "properties": {"density": {"bar": "met", "least_change_taken_as_resolved": "12%"}, "Young's modulus": {"bar": "missed, with an error in a change of 21% (23% among films), against a bar of 11% and 64% for predicting no change", "least_change_taken_as_resolved": "26%"}, "refractive index": {"bar": "missed, with an error in a change of 4.1% among films, against a bar of 3.5% and 19% for predicting no change", "least_change_taken_as_resolved": "7%"}, "dielectric constant κ": {"bar": "missed, with an error in a change of 37% (45% among films), against a bar of 15% and 90% for predicting no change", "least_change_taken_as_resolved": "57%"}, "Tauc gap": {"bar": "missed, with an error in a change of 23%, against a bar of 9% and 39% for predicting no change", "least_change_taken_as_resolved": "26%"}, "mean bond length": {"bar": "missed, with an error in a change of 2.7% among films, against a bar of 2% and 22% for predicting no change", "least_change_taken_as_resolved": "4%"}, "mean coordination number": {"bar": "missed, with an error in a change of 13% (15% among films), against a bar of 10% and 69% for predicting no change", "least_change_taken_as_resolved": "17%"}}}, "atoms_in_the_cell": {"B": 6, "N": 4, "O": 61, "Si": 29}, "density_g_per_cm3": 2.218, "youngs_modulus_gpa": 67.094, "mean_coordination": 3.829, "mean_bond_length_angstrom": 1.599, "formation_energy_ev_per_atom": -2.767, "static_dielectric_constant": 3.805, "refractive_index": 1.485, "tauc_gap_ev": 7.331, "bulk_modulus_gpa": 44.825, "shear_modulus_gpa": 26.826, "electronic_dielectric_constant": 2.181, "hse06_gap_between_levels_at_gamma_ev": 6.372, "failures": [], "structure_from_the_learned_potential": {"cubic_cell_side_angstrom": 11.29, "positions_angstrom": {"B": [[1.212, 4.72, 4.471], [11.23, 2.27, 7.697], [10.665, 7.749, 1.113], [7.531, 9.695, 2.641], [3.889, 8.001, 2.273], [3.028, 6.182, 5.341]], "N": [[3.858, 3.863, 7.214], [2.61, 4.875, 4.857], [0.254, 6.65, 0.807], [4.33, 6.286, 6.045]], "O": [[0.101, 6.06, 9.44], [9.769, 8.229, 0.162], [6.322, 6.23, 4.009], [2.374, 6.797, 10.574], [6.334, 0.208, 7.35], [0.149, 3.61, 7.616], [8.329, 0.512, 5.729], [1.663, 9.666, 5.717], [4.774, 10.178, 0.846], [5.009, 8.061, 10.482], [4.086, 1.202, 8.19], [10.46, 10.343, 6.405], [9.426, 5.287, 11.156], [5.248, 4.076, 4.905], [4.098, 9.052, 3.115], [0.496, 10.612, 10.137], [7.618, 9.211, 1.352], [2.132, 7.202, 5.41], [4.93, 7.138, 2.004], [9.236, 4.203, 6.279], [4.648, 5.412, 11.114], [7.257, 3.848, 11.109], [1.886, 10.761, 7.973], [1.254, 1.635, 11.19], [4.156, 9.919, 7.362], [8.373, 10.37, 10.44], [11.139, 10.451, 3.862], [9.048, 0.215, 8.25], [6.382, 10.277, 3.044], [10.748, 8.339, 2.343], [7.336, 5.83, 1.594], [3.218, 3.242, 0.66], [6.911, 5.327, 6.478], [2.965, 9.746, 10.248], [7.079, 2.651, 6.508], [2.664, 7.98, 1.651], [7.441, 1.556, 9.852], [8.63, 9.663, 3.465], [3.33, 0.158, 5.589], [4.172, 0.376, 3.031], [5.075, 4.575, 2.208], [11.228, 5.942, 6.393], [2.638, 5.47, 1.574], [1.219, 8.373, 8.812], [0.729, 4.166, 11.08], [7.008, 6.361, 10.375], [7.831, 3.911, 8.573], [2.445, 6.11, 8.07], [5.76, 1.062, 4.945], [3.412, 2.379, 4.651], [9.939, 1.173, 10.565], [0.415, 1.58, 8.745], [10.523, 1.67, 6.68], [9.868, 10.55, 1.385], [5.388, 3.112, 9.364], [5.352, 10.557, 9.606], [0.59, 5.829, 3.899], [2.704, 3.119, 9.482], [10.958, 8.167, 5.074], [5.011, 6.077, 8.674], [0.37, 3.761, 4.996]], "Si": [[7.78, 4.034, 6.952], [8.912, 9.595, 0.438], [7.807, 5.354, 0.092], [9.583, 0.348, 6.744], [1.517, 6.824, 9.186], [10.841, 4.362, 6.304], [1.662, 9.855, 9.298], [11.028, 5.479, 10.927], [1.955, 3.076, 10.926], [4.865, 10.321, 2.459], [4.196, 0.981, 4.531], [3.916, 5.597, 7.594], [0.201, 0.917, 10.196], [5.392, 6.514, 10.183], [4.532, 9.603, 10.637], [6.866, 1.107, 6.107], [8.672, 0.525, 9.775], [2.755, 10.406, 6.644], [1.959, 6.745, 0.868], [5.954, 5.938, 2.455], [3.759, 3.722, 5.452], [6.968, 3.098, 9.705], [4.985, 11.117, 8.136], [0.124, 9.705, 5.289], [3.93, 4.642, 1.061], [5.753, 5.542, 5.365], [0.546, 6.845, 5.177], [4.004, 2.787, 8.56], [10.126, 9.781, 2.802]]}}, "structure_relaxed_by_dft": {"cubic_cell_side_angstrom": 11.269, "positions_angstrom": {"B": [[1.223, 4.715, 4.444], [11.238, 2.269, 7.686], [10.647, 7.724, 1.109], [7.509, 9.67, 2.638], [3.862, 7.997, 2.283], [3.027, 6.182, 5.314]], "N": [[3.844, 3.853, 7.199], [2.621, 4.875, 4.821], [0.246, 6.62, 0.805], [4.323, 6.274, 6.034]], "O": [[0.084, 6.048, 9.411], [9.738, 8.19, 0.161], [6.329, 6.223, 4.015], [2.356, 6.77, 10.552], [6.328, 0.178, 7.308], [0.174, 3.614, 7.605], [8.331, 0.535, 5.697], [1.658, 9.659, 5.701], [4.756, 10.15, 0.85], [4.99, 8.042, 10.471], [4.089, 1.191, 8.163], [10.436, 10.32, 6.397], [9.403, 5.262, 11.133], [5.247, 4.067, 4.901], [4.055, 9.053, 3.128], [0.479, 10.585, 10.113], [7.586, 9.199, 1.34], [2.127, 7.198, 5.389], [4.909, 7.137, 2.029], [9.225, 4.176, 6.286], [4.641, 5.404, 11.104], [7.226, 3.837, 11.115], [1.882, 10.755, 7.951], [1.253, 1.619, 11.19], [4.142, 9.877, 7.358], [8.364, 10.335, 10.394], [11.113, 10.453, 3.849], [9.029, 0.261, 8.224], [6.355, 10.235, 3.055], [10.756, 8.335, 2.329], [7.322, 5.843, 1.593], [3.221, 3.228, 0.673], [6.899, 5.313, 6.49], [2.954, 9.735, 10.226], [7.059, 2.641, 6.532], [2.646, 7.969, 1.642], [7.404, 1.541, 9.847], [8.618, 9.628, 3.453], [3.363, 0.138, 5.569], [4.164, 0.397, 3.007], [5.073, 4.574, 2.22], [11.201, 5.941, 6.368], [2.632, 5.455, 1.585], [1.219, 8.358, 8.781], [0.731, 4.149, 11.048], [6.998, 6.343, 10.346], [7.832, 3.901, 8.589], [2.427, 6.094, 8.04], [5.758, 1.087, 4.922], [3.391, 2.374, 4.645], [9.907, 1.18, 10.554], [0.42, 1.587, 8.75], [10.549, 1.663, 6.657], [9.837, 10.528, 1.367], [5.374, 3.114, 9.346], [5.352, 10.532, 9.589], [0.59, 5.824, 3.872], [2.705, 3.094, 9.47], [10.931, 8.162, 5.043], [4.992, 6.061, 8.659], [0.382, 3.762, 4.987]], "Si": [[7.77, 4.023, 6.966], [8.884, 9.562, 0.422], [7.79, 5.343, 0.098], [9.577, 0.363, 6.722], [1.504, 6.805, 9.159], [10.829, 4.356, 6.293], [1.653, 9.84, 9.273], [11.002, 5.454, 10.897], [1.958, 3.057, 10.914], [4.843, 10.304, 2.461], [4.196, 0.99, 4.51], [3.902, 5.587, 7.577], [0.192, 0.914, 10.193], [5.381, 6.501, 10.164], [4.52, 9.585, 10.617], [6.862, 1.106, 6.087], [8.647, 0.526, 9.756], [2.756, 10.385, 6.627], [1.947, 6.724, 0.87], [5.947, 5.944, 2.463], [3.751, 3.718, 5.438], [6.946, 3.089, 9.707], [4.987, 11.081, 8.114], [0.12, 9.697, 5.271], [3.928, 4.63, 1.073], [5.753, 5.536, 5.368], [0.539, 6.841, 5.149], [3.998, 2.776, 8.537], [10.112, 9.767, 2.788]]}}, "run_times": ["melt and quench on the learned potential PET-MAD-S 1.6 (with VASP's single points, to correct its pressure), 6 runs (98 to 103 atoms): 6,037 to 6,638 s each on 4 vCPUs (AMD EPYC).", "r²SCAN+rVV10 relaxation in VASP, 6 runs (98 to 103 atoms): 210 to 751 s each on 16 vCPUs (AMD EPYC, Intel Xeon).", "r²SCAN response to a field in VASP, 4 runs (98 to 103 atoms): 755 to 2,347 s each on 16 vCPUs (AMD EPYC, Intel Xeon).", "r²SCAN response to a field in VASP (again, by damped steps, as the Born charges had missed their sum rule), 3 runs (98 to 103 atoms): 2,187 to 3,184 s each on 16 vCPUs (AMD EPYC).", "r²SCAN+rVV10 force constants in VASP, 4 runs (98 to 103 atoms): 532 to 809 s each on 16 vCPUs (AMD EPYC).", "r²SCAN+rVV10 elastic constants in VASP, 6 runs (98 to 103 atoms): 805 to 1,192 s each on 16 vCPUs (AMD EPYC, Intel Xeon).", "HSE06 levels in VASP, 4 runs (98 to 103 atoms): 121 to 398 s each on 16 vCPUs (AMD EPYC, Intel Xeon).", "r²SCAN optical spectrum in VASP, 4 runs (98 to 103 atoms): 625 to 789 s each on 16 vCPUs (AMD EPYC)."]}